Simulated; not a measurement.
{"formula": "CrVO3", "space_group": "C2", "property": "band gap", "method": {"name": "HSE06, without phonons or spin–orbit coupling", "program": "dft", "known_error": "In our tests on 44 magnetic insulators of 3d metals, HSE06 missed the measured gap, mostly an edge of absorption, by 0.7 eV on average, and was usually too wide."}, "notes": ["HSE06's band edges were sought on its k-mesh, at points where the ground state's bands lie at or near their edges, and where its own levels pointed to a narrower gap. So a place that symmetry doesn't fix is usually taken from those bands, and is only rough.", "Excitations within a partly filled d shell can absorb light far below this gap.", "Coordinates of k are in the reciprocal axes of the conventional cell.", "The remaining notes are on the crystal's structure and ground state.", "r²SCAN+U can choose the wrong magnetic order, or give one to a crystal that really has none."], "caution": "The crystal's structure or ground state is in some doubt; see the notes after the results.", "values": {"band_gap_eV": 2.82, "gap_type": "indirect", "valence_top_at": "near k = (0.18, 0.07, 0.15)", "conduction_bottom_at": "near k = (0.07, 0.36, −0.01)", "least_direct_gap_eV": 2.88, "least_direct_gap_at": "near k = (0.18, 0.07, 0.15)", "sizes_of_the_largest_moments_within_atomic_spheres_μB": {"Cr": 2.44, "V": 1.5}}, "structure": {"cell": {"a": 9.583, "b": 5.006, "c": 8.656, "beta": 106.99}, "sites": [["Cr", "4c", 0.1043, 0, 0.1984], ["Cr", "4c", 0.1462, 0.0049, 0.5491], ["V", "4c", 0.0982, 0.5036, 0.6997], ["V", "4c", 0.1503, 0.4959, 0.0506], ["O", "2a", 0, 0.1854, 0], ["O", "2b", 0, 0.7038, 0.5], ["O", "4c", 0.0019, 0.1553, 0.347], ["O", "4c", -0.0005, 0.6569, 0.1507], ["O", "4c", 0.2518, 0.8528, 0.0986], ["O", "4c", 0.2486, 0.3119, 0.2509], ["O", "4c", 0.251, 0.3519, 0.5975]], "relaxed_in": "r²SCAN+U (U = 1 eV on Cr and 1 eV on V)", "starting_structure": "a calculated one from the Materials Project"}, "ground_state": {"method": "r²SCAN+U", "program": "dft", "energy_above_hull_meV_per_atom": 7, "band_gap_eV": 1.38, "magnetic_order": "antiferromagnetic"}, "notes_on_the_results": {"notes": ["The remaining notes are on the crystal's structure and ground state.", "In rougher runs, whose k-points may differ, another magnetic order lies only 0.5 meV per Cr or V atom above the one that is given, and has a gap in r²SCAN+U that is about 0.4 eV narrower."]}, "run_times": {"this_property": ["HSE06 single point with band energies (20 atoms, 48 k-points, bands at 6 k-points, spin-polarised): 3.5 min on 16 vCPUs (Intel Xeon)."]}}